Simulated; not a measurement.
{"formula": "YNiGe3", "space_group": "Cmmm", "property": "relaxed structure and ground state", "method": {"name": "PBE", "program": "dft", "in_general": "The crystal is relaxed with density functional theory in a plane-wave PAW code, using PBE, a GGA functional, with spin. DFT starts from a learned potential's guess (PET-MAD or PET-OMat) where that lies near the starting structure, and from the starting structure too where the guess goes far. A few collinear magnetic orders are tried wherever a moment survives, and the relaxation keeps the starting symmetry unless such an order lowers it. All this is at 0 K, for perfectly ordered crystals, without zero-point energy, spin–orbit coupling, a Hubbard U or long-range dispersion forces."}, "values": {"volume_Å3_per_atom": 18.31, "density_g_per_cm3": 6.63, "formation_energy_eV_per_atom": -0.584, "band_gap_eV": 0.0, "magnetic_order": "none"}, "structure": {"cell": {"a": 4.111, "b": 21.702, "c": 4.104}, "sites": [["Y", "4i", 0, 0.1692, 0], ["Ni", "4j", 0, 0.3894, 0.5], ["Ge", "4i", 0, 0.4426, 0], ["Ge", "4j", 0, 0.0576, 0.5], ["Ge", "4j", 0, 0.2835, 0.5]], "relaxed_in": "PBE", "starting_structure": "a calculated one from the Materials Project", "before_relaxation": {"space_group": "Cmmm", "cell": {"a": 4.066, "b": 21.508, "c": 4.088}, "sites": [["Y", "4i", 0, 0.1687, 0], ["Ni", "4j", 0, 0.39, 0.5], ["Ge", "4i", 0, 0.4427, 0], ["Ge", "4j", 0, 0.0573, 0.5], ["Ge", "4j", 0, 0.2839, 0.5]]}}, "notes_on_the_results": {"notes": ["Relaxed YNiGe₃: space group Cmmm, 10 atoms in the primitive cell, 18.31 Å³ per atom, 6.63 g/cm³", "Neighbours: Y has 10 Ge at 3.08 to 3.22 Å and 4 Ni at 3.17 Å. Ni has 5 Ge (1 at 2.30, 2 at 2.35 and 2 at 2.36 Å) and 4 Y at 3.17 Å. Ge1 has 2 Ni at 2.35 Å, 1 Ge at 2.49 Å and 2 Y at 3.18 Å [4 more Ge at 2.90 Å]. Ge2 has 2 Ni at 2.36 Å, 1 Ge at 2.50 Å and 2 Y at 3.17 Å [4 more Ge at 2.90 Å]. Ge3 has 1 Ni at 2.30 Å, 2 Ge at 2.52 Å and 6 Y (4 at 3.08 and 2 at 3.22 Å).", "Formation energy: −0.584 eV per atom, from hcp Y (space group P6_3/mmc), ferromagnetic fcc Ni (space group Fm-3m) and Ge (space group Fd-3m).", "Magnetism: no moments. No lower state came from starting with parallel or opposed spins.", "Band gap (PBE): none, so it is a metal. Its electrons could fill whole bands, but these overlap the next by at least 1.85 eV. The density of states at the Fermi level, averaged over about 0.1 eV, is 0.28 per eV per atom."]}, "run_times": {"this_calculation": ["PBE single point, 10 runs (10 atoms): from 5 s (200 k-points, light settings) to 19 s (243 k-points, spin-polarised, light settings) on 4 vCPUs (AMD EPYC), summing to 2.0 min.", "PBE single point, 4 runs (20 atoms, spin-polarised, light settings): from 11 s (100 k-points) to 23 s (135 k-points) on 16 vCPUs, summing to 66 s.", "PBE relaxation, 2 runs (10 atoms): 13 s (243 k-points, 6 steps) and 23 s (560 k-points, 4 steps) on 16 vCPUs (AMD EPYC).", "PBE single point with band energies (10 atoms, 240 k-points, bands at 212 k-points): 16 s on 16 vCPUs (Intel Xeon).", "Together these used 39 vCPU-minutes."]}}